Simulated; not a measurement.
{"material": "amorphous SiO₂/largely crystalline HfO₂ with an oxide layer of Hg, at 3.6×10¹⁴ cations/cm²", "family": "thinner and thicker dipole layers between amorphous silica and largely crystalline hafnia", "design": {"dopant": "Hg", "codopant": null, "share": 50, "cations": 4}, "added_cations_1e14_per_cm2": {"Hg": 3.63}, "method": "Learned potentials made this structure. NEP89 quenched the two films, and PET-MAD relaxed them, and then, with every mass set to 25 u, melted the middle of the stack at 5000 K, held it at 3200 K for 4.5 ps, cooled it to 1400 K in 9 ps and then to 100 K, and relaxed it. r²SCAN at 500 eV (PAW, Γ point, dipole correction) then relaxed it for up to 12 steps, towards 0.12 eV/Å. Atoms tagged 0 stayed where the potentials put them, and those tagged 2 moved as one body. The undoped stacks' and crystalline oxides' values were calculated beforehand in the DFT code, with the same PAW files. A threshold shift is the vacuum step of a blank, which is the same stack with a layer of HfO₂, less this stack's. The blank's layer has as many cations as this one. What HSE06 adds to the blank is taken from a blank with eight. No cell was tested for whether bonds still join the silica to the hafnia.", "check_against_measurements": "At this dose the method failed its check. With La, Al and Y, mean shifts from the blank were 0.165 V off, where predicting no shift gives 0.166, though the three came out in the measured order. From the stack with no layer, which wasn't the check's zero, they were 0.05 V off. The measured values were interpolated or scaled from other doses, and the other elements and quantities are unchecked at this one. No measured shift was compared for Hg.", "limits": "There is no silicon channel, gate metal or fixed charge, and the layer was put at the interface by hand. The potentials have no explicit long-range electrostatics. PET-MAD's energies favour large dipoles more than r²SCAN's do, so it probably exaggerates differences between layers. The slab's free faces can set its gap. The melt's height is fixed by an assumed volume for each oxide, which the added thickness mostly repeats.", "note": "This is one small glass. Its step scatters from glass to glass by 0.6 to 1.2 V, depending on the layer, so only the mean of many is a prediction. A state's shares are as the DFT code divides it among the atoms, and another division would give other shares.", "zero_of_the_shifts": "The blank only adds HfO₂ to HfO₂, which should shift nothing, yet its vacuum step lies 0.21 ± 0.05 V from that of the stack with no layer, for an unknown cause. So the zero of these shifts is unsure by about that much, and those from the blank were mostly more negative than the measured ones.", "threshold_shift_of_all_cells_V": {"mean": -0.625, "standard_error": 0.087, "cells": 96, "mean_from_the_stack_with_no_layer": -0.365}, "left_out_of_the_mean_because": "the gap was under 0.2 eV", "r2SCAN": {"vacuum_step_hafnia_less_silica_eV": 0.143, "slab_gap_eV": 0.004, "highest_filled_state_shares": {"Si": 0.01, "O": 0.51, "Hf": 0.01, "Hg": 0.47}, "lowest_empty_state_shares": {"Si": 0.01, "O": 0.74, "Hf": 0.02, "Hg": 0.23}, "threshold_shift_V": -2.551, "largest_force_left_eV_per_angstrom": 0.063, "dopants": {"Hg": {"effective_coordination_number": 4.64, "oxygen_bond_angstrom": 2.635, "share_of_its_oxygens_on_Si": 0.83, "share_of_its_oxygens_on_Hf": 0.28}}, "Si_O_Si_bridges": 45, "oxygens_on_one_Si": 6, "O_O_bonds": 1}, "structure_from_the_learned_potentials": {"cell_angstrom": [10.5, 10.5, 28.0], "elements": "Si O O O O O Si O O O O O Si Si O Si O O O Si O O O Si O Si Si Si O O Si Si O Si Si Si O O O Si Si O Si O O Si O O O O O Si O Si O O O O Si O Si O Si O O O O O O O O O O O O O O O Hf Hf O O O O O Hf Hf Hf Hf O O O O O O O Hf O Hf Hf O Hf O Hf Hf O O O O O Hf O O O O O O Hf O O O Hf O O Hf Hf O Hf O O Hf O Hf Hf O Hf O O O O O O Hf Hf Hg Hg O Hg Hg O O O", "tags": "11011111001111111000010010000111011000100000100000101010101000101110011111122212122121211121221121222221222111211212211212111112221221221112221111111111", "positions_angstrom": [[9.648, 2.695, 11.638], [2.352, 6.399, 13.206], [5.498, 1.942, 7.869], [5.509, 7.794, 11.863], [8.252, 2.143, 12.293], [3.602, 8.069, 9.908], [2.633, 6.841, 9.52], [1.8, 5.167, 15.497], [8.62, 5.064, 6.77], [3.021, 6.167, 8.076], [2.947, 1.329, 12.401], [6.527, 3.74, 13.514], [4.944, 8.635, 10.623], [6.751, 2.223, 13.002], [4.751, 5.451, 12.733], [8.931, 6.772, 13.431], [6.942, 5.121, 11.297], [2.45, 4.68, 5.866], [6.457, 4.384, 8.098], [3.416, 8.642, 6.33], [3.221, 0.674, 7.509], [8.369, 5.859, 9.263], [1.993, 8.897, 7.126], [6.089, 3.212, 7.047], [10.293, 5.967, 13.873], [8.752, 9.887, 7.392], [2.376, 6.126, 6.561], [6.188, 8.374, 7.881], [5.011, 3.895, 6.043], [3.775, 1.71, 9.97], [3.178, 5.372, 12.281], [4.229, 1.152, 11.42], [9.232, 0.253, 6.092], [8.456, 5.498, 10.839], [1.294, 6.282, 14.47], [0.744, 7.982, 7.653], [3.233, 3.182, 7.862], [9.786, 8.64, 7.564], [1.144, 7.5, 9.194], [7.53, 5.58, 7.885], [8.826, 3.444, 6.671], [0.48, 1.343, 7.709], [0.002, 1.269, 6.15], [3.533, 9.895, 5.3], [2.821, 5.765, 10.722], [3.462, 3.5, 6.263], [7.404, 2.807, 6.199], [4.726, 8.61, 7.264], [8.807, 0.345, 8.711], [3.287, 2.171, 5.356], [7.374, 6.179, 13.672], [3.953, 1.818, 8.411], [0.415, 2.486, 12.624], [2.821, 0.724, 5.903], [2.66, 3.87, 12.521], [9.991, 2.781, 5.743], [5.571, 1.911, 11.893], [9.069, 2.975, 8.213], [6.367, 5.187, 12.815], [6.768, 6.92, 7.463], [9.789, 1.638, 8.77], [0.836, 6.633, 6.723], [1.987, 2.504, 13.055], [7.237, 9.408, 7.217], [4.558, 10.093, 11.214], [10.124, 1.845, 10.319], [9.428, 4.223, 11.146], [3.229, 7.18, 5.649], [1.272, 0.677, 5.389], [8.99, 6.732, 11.763], [6.591, 1.196, 14.234], [6.1, 8.65, 9.47], [1.622, 3.076, 17.816], [8.853, 5.364, 18.975], [7.085, 3.395, 17.196], [10.072, 5.347, 22.651], [2.015, 5.353, 22.69], [7.583, 3.605, 20.882], [1.441, 1.623, 16.385], [0.867, 0.098, 22.271], [1.324, 7.757, 15.151], [10.109, 3.597, 20.693], [2.016, 8.846, 22.69], [6.437, 7.105, 16.967], [4.816, 5.359, 22.632], [10.111, 8.785, 15.85], [3.447, 8.852, 21.156], [10.248, 3.598, 18.372], [2.631, 4.957, 17.326], [3.507, 8.959, 18.723], [4.818, 1.858, 22.634], [0.898, 5.436, 18.452], [10.109, 7.099, 20.694], [4.858, 7.104, 20.673], [9.573, 4.714, 16.676], [6.154, 5.319, 18.675], [8.7, 5.355, 21.178], [3.399, 0.478, 16.909], [8.699, 1.855, 21.178], [0.867, 7.1, 22.272], [7.585, 7.107, 20.882], [6.108, 0.107, 22.265], [4.817, 8.856, 22.63], [2.662, 8.832, 16.773], [0.868, 3.598, 22.273], [2.329, 0.099, 20.872], [4.857, 3.602, 20.677], [3.848, 1.875, 19.116], [8.803, 10.108, 16.635], [3.668, 5.348, 19.094], [6.109, 3.606, 22.265], [8.996, 7.315, 16.891], [3.464, 6.91, 17.059], [7.257, 5.357, 22.695], [8.661, 4.598, 15.58], [2.331, 3.602, 20.875], [10.072, 8.855, 22.65], [7.466, 8.776, 17.572], [4.172, 3.744, 16.987], [2.018, 1.848, 22.69], [6.344, 1.675, 18.823], [6.109, 7.106, 22.262], [5.986, 8.795, 18.914], [4.084, 9.05, 15.322], [4.945, 7.003, 18.509], [7.67, 5.398, 17.229], [8.961, 2.067, 19.035], [3.448, 1.851, 21.158], [7.259, 1.858, 22.7], [7.581, 0.108, 20.884], [5.289, 3.433, 18.587], [7.256, 8.858, 22.696], [3.447, 5.354, 21.158], [4.877, 0.185, 18.574], [2.328, 7.102, 20.871], [8.699, 8.857, 21.176], [8.773, 8.608, 19.087], [10.005, 2.104, 16.778], [2.035, 2.286, 14.646], [4.856, 0.105, 20.677], [10.076, 1.849, 22.646], [10.107, 0.095, 20.691], [10.181, 7.071, 18.622], [7.922, 1.546, 17.414], [4.852, 0.866, 15.329], [8.047, 9.709, 11.83], [9.08, 8.21, 14.159], [4.774, 8.288, 13.666], [0.464, 9.398, 11.542], [6.402, 0.021, 17.083], [0.828, 8.322, 17.634], [1.1, 10.205, 15.956]]}, "structure_after_r2SCAN": {"cell_angstrom": [10.5, 10.5, 28.0], "elements": "Si O O O O O Si O O O O O Si Si O Si O O O Si O O O Si O Si Si Si O O Si Si O Si Si Si O O O Si Si O Si O O Si O O O O O Si O Si O O O O Si O Si O Si O O O O O O O O O O O O O O O Hf Hf O O O O O Hf Hf Hf Hf O O O O O O O Hf O Hf Hf O Hf O Hf Hf O O O O O Hf O O O O O O Hf O O O Hf O O Hf Hf O Hf O O Hf O Hf Hf O Hf O O O O O O Hf Hf Hg Hg O Hg Hg O O O", "tags": "11011111001111111000010010000111011000100000100000101010101000101110011111122212122121211121221121222221222111211212211212111112221221221112221111111111", "positions_angstrom": [[9.566, 2.676, 11.646], [2.126, 6.304, 13.08], [5.498, 1.942, 7.869], [5.697, 7.914, 11.903], [8.166, 2.113, 12.303], [3.663, 7.86, 10.031], [2.597, 6.762, 9.528], [1.556, 5.003, 15.316], [8.62, 5.064, 6.77], [3.021, 6.167, 8.076], [2.845, 1.242, 12.36], [6.317, 3.699, 13.418], [4.966, 8.593, 10.634], [6.647, 2.175, 12.993], [4.611, 5.508, 12.584], [8.736, 6.722, 13.341], [6.83, 5.06, 11.212], [2.45, 4.68, 5.866], [6.457, 4.384, 8.098], [3.416, 8.642, 6.33], [3.221, 0.674, 7.509], [8.367, 5.848, 9.248], [1.993, 8.897, 7.126], [6.089, 3.212, 7.047], [10.05, 5.884, 13.801], [8.752, 9.887, 7.392], [2.376, 6.126, 6.561], [6.188, 8.374, 7.881], [5.011, 3.895, 6.043], [3.74, 1.722, 9.966], [3.025, 5.289, 12.216], [4.141, 1.088, 11.393], [9.232, 0.253, 6.092], [8.356, 5.452, 10.804], [1.08, 6.171, 14.352], [0.744, 7.982, 7.653], [3.233, 3.182, 7.862], [9.786, 8.64, 7.564], [1.154, 7.514, 9.199], [7.53, 5.58, 7.885], [8.826, 3.444, 6.671], [0.48, 1.343, 7.709], [0.002, 1.269, 6.15], [3.533, 9.895, 5.3], [2.642, 5.599, 10.651], [3.462, 3.5, 6.263], [7.404, 2.807, 6.199], [4.726, 8.61, 7.264], [8.807, 0.345, 8.711], [3.287, 2.171, 5.356], [7.203, 6.114, 13.591], [3.953, 1.818, 8.411], [0.336, 2.472, 12.62], [2.821, 0.724, 5.903], [2.642, 3.765, 12.537], [9.991, 2.781, 5.743], [5.513, 1.784, 11.871], [9.069, 2.975, 8.213], [6.202, 5.142, 12.709], [6.768, 6.92, 7.463], [9.789, 1.638, 8.77], [0.836, 6.633, 6.723], [1.909, 2.423, 13.049], [7.237, 9.408, 7.217], [4.43, 10.032, 11.131], [10.075, 1.843, 10.33], [9.332, 4.204, 11.168], [3.229, 7.18, 5.649], [1.272, 0.677, 5.389], [8.828, 6.734, 11.689], [6.486, 1.177, 14.249], [6.099, 8.642, 9.469], [1.363, 2.909, 17.741], [8.598, 5.124, 18.767], [6.875, 3.232, 16.947], [9.772, 5.141, 22.489], [1.715, 5.147, 22.529], [7.283, 3.399, 20.721], [1.26, 1.46, 16.33], [0.567, -0.108, 22.109], [1.1, 7.638, 15.03], [9.81, 3.391, 20.532], [1.716, 8.641, 22.529], [6.156, 6.907, 16.799], [4.517, 5.153, 22.47], [9.884, 8.66, 15.801], [3.148, 8.646, 20.994], [9.986, 3.388, 18.313], [2.361, 4.773, 17.166], [3.244, 8.775, 18.555], [4.518, 1.652, 22.472], [0.586, 5.25, 18.197], [9.809, 6.893, 20.533], [4.558, 6.898, 20.512], [9.298, 4.483, 16.338], [5.893, 5.12, 18.511], [8.4, 5.149, 21.017], [3.152, 0.323, 16.767], [8.4, 1.649, 21.016], [0.568, 6.894, 22.111], [7.285, 6.901, 20.721], [5.808, -0.099, 22.104], [4.517, 8.65, 22.468], [2.415, 8.648, 16.643], [0.569, 3.393, 22.111], [2.029, -0.107, 20.711], [4.557, 3.396, 20.516], [3.565, 1.679, 18.943], [8.546, 9.945, 16.514], [3.397, 5.129, 18.91], [5.81, 3.4, 22.104], [8.743, 7.094, 16.715], [3.191, 6.725, 16.909], [6.957, 5.151, 22.533], [8.393, 4.42, 15.356], [2.032, 3.396, 20.714], [9.772, 8.649, 22.488], [7.176, 8.581, 17.417], [3.887, 3.528, 16.8], [1.719, 1.642, 22.528], [6.062, 1.523, 18.605], [5.81, 6.901, 22.101], [5.716, 8.59, 18.755], [3.866, 8.916, 15.237], [4.664, 6.813, 18.367], [7.367, 5.221, 17.101], [8.654, 1.874, 18.876], [3.149, 1.646, 20.997], [6.96, 1.652, 22.539], [7.282, -0.098, 20.722], [4.964, 3.24, 18.443], [6.957, 8.652, 22.534], [3.148, 5.148, 20.996], [4.614, -0.002, 18.438], [2.029, 6.896, 20.709], [8.4, 8.652, 21.015], [8.484, 8.39, 18.907], [9.77, 1.956, 16.674], [1.921, 2.144, 14.62], [4.556, -0.101, 20.515], [9.777, 1.643, 22.485], [9.808, -0.111, 20.53], [9.903, 6.879, 18.48], [7.664, 1.362, 17.239], [4.653, 0.823, 15.266], [7.944, 9.647, 12.097], [8.859, 8.183, 14.018], [4.734, 8.262, 13.645], [0.214, 9.401, 11.497], [6.13, -0.185, 16.914], [0.567, 8.141, 17.512], [0.846, 10.063, 15.872]]}, "run_times": ["melt and quench of 2 cells with the learned potential PET-MAD, 64 runs (152 atoms): 1,968 to 5,319 s each on 4 vCPUs (AMD EPYC, Intel Xeon).", "r²SCAN relaxation, 122 runs (152 atoms): 125 to 1,780 s each on 16 vCPUs (AMD EPYC, Intel Xeon).", "HSE06 single point, 4 runs (152 atoms): 335 to 426 s each on 16 vCPUs (AMD EPYC)."]}